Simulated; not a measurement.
{"formula": "Sb2Po2Se", "space_group": "R-3m", "property": "optical response and colour of a metal", "method": {"name": "r²SCAN+rVV10", "program": "dft", "known_error": "In our tests on 21 metals, its reflectance near 633 nm missed the measured one by 4 percentage points in the median, but by 19 to 28 in copper, TiN and AuAl₂, and in an earlier test by 38 in VN."}, "notes": ["The spectrum is that of independent particles, without local fields or spin–orbit coupling. The free electrons' damping isn't calculated, but taken as 0.1 eV. The transitions between bands are smeared by 0.1 eV, and their lifetimes, which would smooth peaks and dips, are left out.", "A reflectance is a flat surface's at normal incidence, and the colour is that of its mirror reflection in daylight. They and ε are means over polarisations. The film is free-standing and has that mean ε, and the sunlight is AM1.5G. The sphere is far smaller than the wavelength, and a value for a range is a mean over photon energy.", "Local fields would change ε most for light polarised perpendicular to its layers.", "The remaining notes are on the crystal's structure and ground state.", "Nearly all the compounds of Po from which the hull is built are copies of like elements' compounds, so a missing competing phase is likelier than usual."], "caution": "Some of these results are doubtful; see the notes after them.", "values": {"unscreened_plasma_energy_of_free_electrons_eV": null, "polarisation_of_plasmon_and_onset": "none, as they are those of the mean ε", "lowest_plasmon_eV": null, "interband_onset_eV": null, "reflectance_percent": {"450 nm": 73, "550 nm": 72, "633 nm": 72, "650 nm": 71}, "permittivity_at_633_nm": {"ε1": -1.3, "ε2": 63}, "interband_ε2": {"0.5 eV": 8.8, "0.75 eV": 16, "1 eV": 30, "1.25 eV": 50, "1.5 eV": 51, "2 eV": 60, "3 eV": 17, "5 eV": 1.9}, "plasmonic_quality_−ε1/ε2_at_633_nm": 0.02, "colour_CIELAB": {"L*": 88, "a*": 0, "b*": -1, "C*": 1}, "sunlight_absorbed_by_an_opaque_piece_percent": 33, "daylight_through_a_10_nm_film_percent": 7, "width_of_hyperbolic_range_eV": 0.0, "absorption_of_a_small_sphere_in_water_um2_per_um3": {"400 to 700 nm": 6.9, "700 to 1350 nm": 1.5}, "mean_interband_ε2_from_800_to_2500_nm": 32}, "structure": {"cell": {"a": 4.275, "c": 30.493}, "sites": [["Sb", "6c", 0, 0, 0.3906], ["Po", "6c", 0, 0, 0.2167], ["Se", "3a", 0, 0, 0]], "relaxed_in": "r²SCAN+rVV10", "starting_structure": "a guess, made by putting other elements into another crystal's structure, with its cell estimated from like compounds, by learned potentials and a fit to DFT's volumes"}, "ground_state": {"method": "r²SCAN+rVV10", "program": "dft", "energy_above_hull_meV_per_atom": 0, "magnetic_order": "none"}, "notes_on_the_results": {"notes": ["In this method it is a semimetal, whose few free carriers depend on how the Fermi level is smeared. Their plasma energy comes out about 0.2 eV, which is too rough to count as a value, and the plasmon gets none either.", "Up to 8 eV, the mean ε₂ of the transitions between bands has a local peak of 64 at 1.9 eV. It is already over 1 at 0.3 eV, the lowest energy that is looked at, so no onset is given.", "At 633 nm, by axis, ε is −14 + 54i across c and 23 + 81i along c.", "The absorption of a small sphere of it in water has no strong, clear peak between 0.5 and 5 eV, but rises to 264 μm² per μm³ by 5 eV. The sphere's plasmon needs ε₁ near −3.5 and a small ε₂.", "From 1.78 eV to 2.08 eV, ε₁ is negative for one polarisation and positive for another, and that is the widest of several such stretches. But to count as hyperbolic it has to be larger in size than ε₂ in both, and no such range is 0.05 eV wide. Within that stretch it comes nearest at 1.97 eV, where ε is −14 + 53i across c and 21 + 81i along c.", "The remaining notes are on the crystal's structure and ground state.", "The ground state's bands, in r²SCAN+rVV10, touch or overlap only slightly, and that functional can close a real gap."]}, "run_times": {"this_property": ["r²SCAN+rVV10 single point with independent-particle optics (5 atoms, 256 k-points, 44 empty bands, k·p interpolation between the k-points): 28 min on 4 vCPUs (Intel Xeon)."]}}